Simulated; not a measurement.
{"series": "decomposition of an adsorbed fragment, as the reaction changes (crystal: 3C-SiC; face: (001)-2×1; cover of the other sites: H; site: the two atoms of one dimer; other atom's group: nothing)", "what_changes": "the reaction", "about": "These values are gathered from the members' own records, and the series may have further members that aren't given here. A pair of members is compared in the methods that have both. The methods disagree on it if two put it in opposite orders, each by more than any stated margin, and it's otherwise too close to tell if one is within that margin. Signs are counted likewise. A percentage is null where the mean size is within the margin. Agreement between methods doesn't show that they're right.", "quantities": [{"quantity": "the barrier from the lowest earlier minimum on the surface to the saddle, in eV", "methods_and_checks": ["Plane-wave PAW DFT on slabs in the DFT code, with no zero-point terms. A learned potential proposed the structures, r²SCAN+rVV10 converged them, and any other method is a single point on those. This sort of step missed our check against measurements. Against a barrier that we estimated from the measured lifetime of SiH₃ on Si(001) and an assumed prefactor, with zero-point terms added and the lowest of our mechanisms, r²SCAN+rVV10 was 0.34 eV too low (36% of its size). On the same structures the error was 0.34 eV (37%) in HSE06-D3(BJ), 0.53 eV (56%) in rev-vdW-DF2, 0.40 eV (43%) in RPBE. RPBE has no dispersion term, so can put a state that dispersion binds, as it does a large adsorbed molecule, far too high. The methods' agreement is therefore also counted without it."], "members": [{"member": "BH₂* → BH* + H*, at the two atoms of one dimer (Si–BH₂ and bare Si)", "note": "Other bonds changed too, so its value isn't this step's."}, {"member": "CH₃* → CH₂* + H*, at the two atoms of one dimer (Si–CH₃ and bare Si)", "r²SCAN+rVV10": 2.31, "HSE06-D3(BJ)": 2.33, "rev-vdW-DF2": 2.23, "RPBE": 2.26, "ωB97M-V": 2.49}, {"member": "NH₂* → NH* + H*, at the two atoms of one dimer (Si–NH₂ and bare Si)", "note": "Its own record lists a doubt.", "r²SCAN+rVV10": 2.47, "HSE06-D3(BJ)": 2.64, "rev-vdW-DF2": 2.3, "RPBE": 2.35}, {"member": "PH₂* → PH* + H*, at the two atoms of one dimer (Si–PH₂ and bare Si)", "r²SCAN+rVV10": 1.06, "HSE06-D3(BJ)": 1.06, "rev-vdW-DF2": 1.0, "RPBE": 1.0, "ωB97M-V": 1.24}, {"member": "SiH₃* → SiH₂* + H*, at the two atoms of one dimer (Si–SiH₃ and bare Si)", "r²SCAN+rVV10": 1.12, "HSE06-D3(BJ)": 1.13, "rev-vdW-DF2": 1.08, "RPBE": 1.08, "ωB97M-V": 1.3}], "agreement": {"margin": 0.03, "all methods but RPBE": {"on_each_member's_sign": {"agree": 4, "disagree": 0}, "on_each_pair's_order": {"agree": 6, "disagree": 0}}, "all methods": {"on_each_member's_sign": {"agree": 4, "disagree": 0}, "on_each_pair's_order": {"agree": 6, "disagree": 0}}, "HSE06-D3(BJ) against r²SCAN+rVV10": {"on_each_member's_sign": {"agree": 4, "disagree": 0}, "on_each_pair's_order": {"agree": 6, "disagree": 0}, "mean_difference": 0.05, "mean_absolute_difference_as_percent_of_the_mean_size": 2.9, "mean_absolute_difference_in_changes_between_members_as_percent_of_their_mean_size": 9.6}, "rev-vdW-DF2 against r²SCAN+rVV10": {"on_each_member's_sign": {"agree": 4, "disagree": 0}, "on_each_pair's_order": {"agree": 6, "disagree": 0}, "mean_difference": -0.0875, "mean_absolute_difference_as_percent_of_the_mean_size": 5.0, "mean_absolute_difference_in_changes_between_members_as_percent_of_their_mean_size": 7.6}, "ωB97M-V against r²SCAN+rVV10": {"on_each_member's_sign": {"agree": 3, "disagree": 0}, "on_each_pair's_order": {"agree": 3, "disagree": 0}, "mean_difference": 0.18, "mean_absolute_difference_as_percent_of_the_mean_size": 12.0, "mean_absolute_difference_in_changes_between_members_as_percent_of_their_mean_size": 0.0}, "RPBE against r²SCAN+rVV10": {"on_each_member's_sign": {"agree": 4, "disagree": 0}, "on_each_pair's_order": {"agree": 6, "disagree": 0}, "mean_difference": -0.0675, "mean_absolute_difference_as_percent_of_the_mean_size": 3.9, "mean_absolute_difference_in_changes_between_members_as_percent_of_their_mean_size": 4.6}}}, {"quantity": "the largest rise on the whole way from the reactants to the products, any desorption included, in eV", "methods_and_checks": ["Plane-wave PAW DFT on slabs in the DFT code, with no zero-point terms. A learned potential proposed the structures, r²SCAN+rVV10 converged them, and any other method is a single point on those. This sort of step missed our check against measurements. Against a barrier that we estimated from the measured lifetime of SiH₃ on Si(001) and an assumed prefactor, with zero-point terms added and the lowest of our mechanisms, r²SCAN+rVV10 was 0.34 eV too low (36% of its size). On the same structures the error was 0.34 eV (37%) in HSE06-D3(BJ), 0.53 eV (56%) in rev-vdW-DF2, 0.40 eV (43%) in RPBE. RPBE has no dispersion term, so can put a state that dispersion binds, as it does a large adsorbed molecule, far too high. The methods' agreement is therefore also counted without it."], "members": [{"member": "BH₂* → BH* + H*, at the two atoms of one dimer (Si–BH₂ and bare Si)", "note": "Other bonds changed too, so its value isn't this step's."}, {"member": "CH₃* → CH₂* + H*, at the two atoms of one dimer (Si–CH₃ and bare Si)", "r²SCAN+rVV10": 2.31, "HSE06-D3(BJ)": 2.33, "rev-vdW-DF2": 2.23, "RPBE": 2.26, "ωB97M-V": 2.49}, {"member": "NH₂* → NH* + H*, at the two atoms of one dimer (Si–NH₂ and bare Si)", "note": "Its own record lists a doubt.", "r²SCAN+rVV10": 2.47, "HSE06-D3(BJ)": 2.64, "rev-vdW-DF2": 2.3, "RPBE": 2.35}, {"member": "PH₂* → PH* + H*, at the two atoms of one dimer (Si–PH₂ and bare Si)", "r²SCAN+rVV10": 1.06, "HSE06-D3(BJ)": 1.06, "rev-vdW-DF2": 1.0, "RPBE": 1.0, "ωB97M-V": 1.24}, {"member": "SiH₃* → SiH₂* + H*, at the two atoms of one dimer (Si–SiH₃ and bare Si)", "r²SCAN+rVV10": 1.12, "HSE06-D3(BJ)": 1.13, "rev-vdW-DF2": 1.08, "RPBE": 1.08, "ωB97M-V": 1.3}], "agreement": {"margin": 0.03, "all methods but RPBE": {"on_each_member's_sign": {"agree": 4, "disagree": 0}, "on_each_pair's_order": {"agree": 6, "disagree": 0}}, "all methods": {"on_each_member's_sign": {"agree": 4, "disagree": 0}, "on_each_pair's_order": {"agree": 6, "disagree": 0}}, "HSE06-D3(BJ) against r²SCAN+rVV10": {"on_each_member's_sign": {"agree": 4, "disagree": 0}, "on_each_pair's_order": {"agree": 6, "disagree": 0}, "mean_difference": 0.05, "mean_absolute_difference_as_percent_of_the_mean_size": 2.9, "mean_absolute_difference_in_changes_between_members_as_percent_of_their_mean_size": 9.6}, "rev-vdW-DF2 against r²SCAN+rVV10": {"on_each_member's_sign": {"agree": 4, "disagree": 0}, "on_each_pair's_order": {"agree": 6, "disagree": 0}, "mean_difference": -0.0875, "mean_absolute_difference_as_percent_of_the_mean_size": 5.0, "mean_absolute_difference_in_changes_between_members_as_percent_of_their_mean_size": 7.6}, "ωB97M-V against r²SCAN+rVV10": {"on_each_member's_sign": {"agree": 3, "disagree": 0}, "on_each_pair's_order": {"agree": 3, "disagree": 0}, "mean_difference": 0.18, "mean_absolute_difference_as_percent_of_the_mean_size": 12.0, "mean_absolute_difference_in_changes_between_members_as_percent_of_their_mean_size": 0.0}, "RPBE against r²SCAN+rVV10": {"on_each_member's_sign": {"agree": 4, "disagree": 0}, "on_each_pair's_order": {"agree": 6, "disagree": 0}, "mean_difference": -0.0675, "mean_absolute_difference_as_percent_of_the_mean_size": 3.9, "mean_absolute_difference_in_changes_between_members_as_percent_of_their_mean_size": 4.6}}}, {"quantity": "the reaction energy, in eV", "methods_and_checks": ["Plane-wave PAW DFT on slabs in the DFT code, with no zero-point terms. A learned potential proposed the structures, r²SCAN+rVV10 converged them, and any other method is a single point on those. This sort of step missed our check against measurements. Against a barrier that we estimated from the measured lifetime of SiH₃ on Si(001) and an assumed prefactor, with zero-point terms added and the lowest of our mechanisms, r²SCAN+rVV10 was 0.34 eV too low (36% of its size). On the same structures the error was 0.34 eV (37%) in HSE06-D3(BJ), 0.53 eV (56%) in rev-vdW-DF2, 0.40 eV (43%) in RPBE. RPBE has no dispersion term, so can put a state that dispersion binds, as it does a large adsorbed molecule, far too high. The methods' agreement is therefore also counted without it."], "members": [{"member": "BH₂* → BH* + H*, at the two atoms of one dimer (Si–BH₂ and bare Si)", "note": "Other bonds changed too, so its value isn't this step's."}, {"member": "CH₃* → CH₂* + H*, at the two atoms of one dimer (Si–CH₃ and bare Si)", "r²SCAN+rVV10": 0.55, "HSE06-D3(BJ)": 0.58, "rev-vdW-DF2": 0.63, "RPBE": 0.66, "ωB97M-V": 0.56}, {"member": "NH₂* → NH* + H*, at the two atoms of one dimer (Si–NH₂ and bare Si)", "note": "Its own record lists a doubt.", "r²SCAN+rVV10": 0.86, "HSE06-D3(BJ)": 0.95, "rev-vdW-DF2": 0.83, "RPBE": 0.84}, {"member": "PH₂* → PH* + H*, at the two atoms of one dimer (Si–PH₂ and bare Si)", "r²SCAN+rVV10": -0.29, "HSE06-D3(BJ)": -0.34, "rev-vdW-DF2": -0.28, "RPBE": -0.24, "ωB97M-V": -0.32}, {"member": "SiH₃* → SiH₂* + H*, at the two atoms of one dimer (Si–SiH₃ and bare Si)", "r²SCAN+rVV10": 0.05, "HSE06-D3(BJ)": -0.03, "rev-vdW-DF2": 0.09, "RPBE": 0.09, "ωB97M-V": 0.03}], "agreement": {"margin": 0.03, "all methods but RPBE": {"on_each_member's_sign": {"agree": 3, "disagree": 0, "too_close_to_tell": 1}, "on_each_pair's_order": {"agree": 6, "disagree": 0}}, "all methods": {"on_each_member's_sign": {"agree": 3, "disagree": 0, "too_close_to_tell": 1}, "on_each_pair's_order": {"agree": 6, "disagree": 0}}, "HSE06-D3(BJ) against r²SCAN+rVV10": {"on_each_member's_sign": {"agree": 3, "disagree": 0, "too_close_to_tell": 1}, "on_each_pair's_order": {"agree": 6, "disagree": 0}, "mean_difference": -0.0025, "mean_absolute_difference_as_percent_of_the_mean_size": 14.3, "mean_absolute_difference_in_changes_between_members_as_percent_of_their_mean_size": 14.9}, "rev-vdW-DF2 against r²SCAN+rVV10": {"on_each_member's_sign": {"agree": 4, "disagree": 0}, "on_each_pair's_order": {"agree": 6, "disagree": 0}, "mean_difference": 0.025, "mean_absolute_difference_as_percent_of_the_mean_size": 9.1, "mean_absolute_difference_in_changes_between_members_as_percent_of_their_mean_size": 9.1}, "ωB97M-V against r²SCAN+rVV10": {"on_each_member's_sign": {"agree": 2, "disagree": 0, "too_close_to_tell": 1}, "on_each_pair's_order": {"agree": 3, "disagree": 0}, "mean_difference": -0.0133, "mean_absolute_difference_as_percent_of_the_mean_size": 6.7, "mean_absolute_difference_in_changes_between_members_as_percent_of_their_mean_size": 4.8}, "RPBE against r²SCAN+rVV10": {"on_each_member's_sign": {"agree": 4, "disagree": 0}, "on_each_pair's_order": {"agree": 6, "disagree": 0}, "mean_difference": 0.045, "mean_absolute_difference_as_percent_of_the_mean_size": 12.6, "mean_absolute_difference_in_changes_between_members_as_percent_of_their_mean_size": 10.1}}}]}